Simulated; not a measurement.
{"formula": "CsNaGa2Cl8", "space_group": "R-3", "property": "relaxed structure and formation energy", "method": {"name": "r²SCAN+rVV10", "program": "dft"}, "notes": ["A learned potential took the relaxation's first steps, and DFT finished it. No distortion of lower symmetry was looked for, except any that an order of spins or orbitals brings, so the crystal may be unstable against one.", "The hull is built from a list of measured and predicted phases of these elements, in the same method. Most of those were relaxed by a learned potential and then loosely by DFT, which in a few left the potential's cell as it was.", "A label such as Cl1 counts that element's sites, in the structure's order.", "The formation energy is relative to bcc Cs, bcc Na, α-Ga and Cl₂ molecules.", "Our list of phases has no other structure of this formula, so none was compared.", "The gap of a halide in r²SCAN+rVV10 is typically 25 to 35% too narrow, by our tests."], "structure": {"cell": {"a": 6.439, "c": 27.557}, "sites": [["Cs", "3a", 0, 0, 0], ["Na", "3b", 0, 0, 0.5], ["Ga", "6c", 0, 0, 0.25], ["Cl", "6c", 0, 0, 0.3293], ["Cl", "18f", 0.0015, 0.3541, 0.4413]], "relaxed_in": "r²SCAN+rVV10", "before_relaxation": {"source": "a calculated one from the Alexandria database", "space_group": "R-3", "cell": {"a": 6.667, "c": 29.504}, "sites": [["Cs", "3a", 0, 0, 0], ["Na", "3b", 0, 0, 0.5], ["Ga", "6c", 0, 0, 0.2476], ["Cl", "6c", 0, 0, 0.3225], ["Cl", "18f", 0.0121, 0.3577, 0.4417]]}}, "values": {"formation_energy_eV_per_atom": -1.776, "energy_above_hull_meV_per_atom": 0, "cohesive_energy_eV_per_atom": 3.32, "band_gap_eV": 5.23, "gap_is_direct": true, "least_direct_gap_eV": 5.23, "density_g_per_cm3": 2.92, "volume_Å3_per_atom": 27.48, "magnetic_order": "none", "dimensions_of_bonding": 3, "is_polar": false, "nearest_neighbours_Å": {"Ga–Cl": 2.18, "Na–Cl": 2.79, "Cs–Cl": 3.64}, "neighbours": {"Cs": "12 Cl (6 at 3.64 and 6 at 3.72 Å) [CsCl₁₂ cuboctahedron]", "Na": "6 Cl at 2.79 Å [NaCl₆ octahedron]", "Ga": "4 Cl (1 at 2.18 and 3 at 2.19 Å) [GaCl₄ tetrahedron]", "Cl1": "1 Ga at 2.18 Å and 3 Cs at 3.72 Å", "Cl2": "1 Ga at 2.19 Å, 1 Na at 2.79 Å and 1 Cs at 3.64 Å"}, "lowest_mixture_of_other_formulas": [{"formula": "CsGaCl4", "space_group": "Pnma", "share_of_atoms": 0.5, "formation_energy_eV_per_atom": -1.846, "structure_is_from": "the Materials Project"}, {"formula": "NaGaCl4", "space_group": "P2_12_12_1", "share_of_atoms": 0.5, "formation_energy_eV_per_atom": -1.69, "structure_is_from": "the Materials Project"}], "energy_above_that_mixture_meV_per_atom": -8}, "notes_on_the_results": {"notes": ["Through its 6 Cl, Na shares corners with 6 Ga. Through its 4 Cl, Ga shares corners with 3 Na. That count leaves out Cs.", "No moments survive from a start with parallel spins.", "The band gap is direct, at Γ."], "on_the_method": {"known_error": "On compounds with a large volume per atom in our tests, it missed measured formation enthalpies by 0.06 eV per atom and volumes by 1.7% on average. Its competing phases and elements may have used any of our builds. Put on one zero, their energies agreed within 0.13 meV per atom in nine of ten, but about one magnetic run in fifty ended in another state."}}, "run_times": {"relaxation_and_ground_state": ["The learned potential PET-MAD, first guess at the structure, which DFT may not use (12 atoms): 18 s on 4 vCPUs (AMD EPYC).", "r²SCAN+rVV10 single point (12 atoms, 32 k-points, spin-polarised): 19 s on 4 vCPUs (Intel Xeon).", "r²SCAN+rVV10 single point (12 atoms, 196 k-points): 4 s on 16 vCPUs (AMD EPYC).", "r²SCAN+rVV10 relaxation (12 atoms, 32 k-points, 6 steps): 21 s on 16 vCPUs (Intel Xeon).", "r²SCAN+rVV10 single point with band energies (12 atoms, 32 k-points, bands at 50 k-points): 6 s on 16 vCPUs (AMD EPYC).", "r²SCAN+rVV10 single point with band energies (12 atoms, 32 k-points, bands at 3 k-points): 14 s on 4 vCPUs (Intel Xeon).", "Together these used 12 vCPU-minutes."]}}